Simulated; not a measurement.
{"series": "Ions by the loss of nPr from Al(nPr)X2, in the gas", "what_changes": "the ligand X", "about": "These values are gathered from the members' own records, and the series may have further members that aren't given here. A pair of members is compared in the methods that have both. The methods disagree on it if two put it in opposite orders, each by more than any stated margin, and it's otherwise too close to tell if one is within that margin. Signs are counted likewise. A percentage is null where the mean size is within the margin. Agreement between methods doesn't show that they're right.", "quantities": [{"quantity": "the threshold at 0 K of dissociative attachment, with the electron on what is lost, in eV", "methods_and_checks": ["A threshold is the least energy that an electron has to bring for the parts at rest, with no barrier or resonance calculated, and a negative one means that the step gives out energy. Single points in PySCF, in a triple-zeta basis with diffuse functions (quadruple zeta for CCSD(T)), on ωB97X-D3(BJ) structures, with a shared spin–orbit shift and, unless the value is vertical, zero-point energy. A member may never have been made. Each ion has the lowest form that any start reached. Other isomers weren't searched for, and may lie lower. Thresholds of attachment aren't checked against measurements."], "members": [{"member": "e⁻ + AlH2(nPr) → AlH2 + nPr⁻ (X = H)", "ωB97M-V": 3.42, "PBE0-D3(BJ)": 3.29, "r²SCAN-D4": 3.18, "B2GP-PLYP-D3(BJ)": 3.35, "CCSD(T)": 3.31}, {"member": "e⁻ + AlMe2(nPr) → AlMe2 + nPr⁻ (X = Me)", "ωB97M-V": 3.49, "PBE0-D3(BJ)": 3.33, "r²SCAN-D4": 3.23, "B2GP-PLYP-D3(BJ)": 3.38, "CCSD(T)": 3.38}, {"member": "e⁻ + Al(nPr)Cl2 → AlCl2 + nPr⁻ (X = Cl)", "ωB97M-V": 3.53, "PBE0-D3(BJ)": 3.4, "r²SCAN-D4": 3.28, "B2GP-PLYP-D3(BJ)": 3.44, "CCSD(T)": 3.42}], "agreement": {"margin": 0.05, "all methods": {"on_each_member's_sign": {"agree": 3, "disagree": 0}, "on_each_pair's_order": {"agree": 1, "disagree": 0, "too_close_to_tell": 2}}, "PBE0-D3(BJ) against ωB97M-V": {"on_each_member's_sign": {"agree": 3, "disagree": 0}, "on_each_pair's_order": {"agree": 1, "disagree": 0, "too_close_to_tell": 2}, "mean_difference": -0.14, "mean_absolute_difference_as_percent_of_the_mean_size": 4.0, "mean_absolute_difference_in_changes_between_members_as_percent_of_their_mean_size": 27.3}, "r²SCAN-D4 against ωB97M-V": {"on_each_member's_sign": {"agree": 3, "disagree": 0}, "on_each_pair's_order": {"agree": 1, "disagree": 0, "too_close_to_tell": 2}, "mean_difference": -0.25, "mean_absolute_difference_as_percent_of_the_mean_size": 7.2, "mean_absolute_difference_in_changes_between_members_as_percent_of_their_mean_size": 18.2}, "B2GP-PLYP-D3(BJ) against ωB97M-V": {"on_each_member's_sign": {"agree": 3, "disagree": 0}, "on_each_pair's_order": {"agree": 1, "disagree": 0, "too_close_to_tell": 2}, "mean_difference": -0.09, "mean_absolute_difference_as_percent_of_the_mean_size": 2.6, "mean_absolute_difference_in_changes_between_members_as_percent_of_their_mean_size": 36.4}, "CCSD(T) against ωB97M-V": {"on_each_member's_sign": {"agree": 3, "disagree": 0}, "on_each_pair's_order": {"agree": 2, "disagree": 0, "too_close_to_tell": 1}, "mean_difference": -0.11, "mean_absolute_difference_as_percent_of_the_mean_size": 3.2, "mean_absolute_difference_in_changes_between_members_as_percent_of_their_mean_size": 0.0}}}, {"quantity": "the threshold at 0 K of dissociative ionisation, in eV", "methods_and_checks": ["A threshold is the least energy that an electron has to bring for the parts at rest, with no barrier or resonance calculated, and a negative one means that the step gives out energy. Single points in PySCF, in a triple-zeta basis with diffuse functions (quadruple zeta for CCSD(T)), on ωB97X-D3(BJ) structures, with a shared spin–orbit shift and, unless the value is vertical, zero-point energy. A member may never have been made. Each ion has the lowest form that any start reached. Other isomers weren't searched for, and may lie lower. The check that follows covers only the members that are marked as within it. On 16 measured thresholds of dissociative ionisation (of halomethanes, three hydrides and three carbonyls), ωB97M-V is off by a mean of 0.25 eV (2.1%), which passes the limit of 3% that was set beforehand, as do its trends."], "members": [{"member": "e⁻ + AlH2(nPr) → AlH2⁺ + nPr + 2 e⁻ (X = H)", "ωB97M-V": 10.32, "PBE0-D3(BJ)": 10.32, "r²SCAN-D4": 10.25, "B2GP-PLYP-D3(BJ)": 10.27, "CCSD(T)": 10.39}, {"member": "e⁻ + AlMe2(nPr) → AlMe2⁺ + nPr + 2 e⁻ (X = Me)", "ωB97M-V": 9.41, "PBE0-D3(BJ)": 9.34, "r²SCAN-D4": 9.28, "B2GP-PLYP-D3(BJ)": 9.35, "CCSD(T)": 9.52}, {"member": "e⁻ + Al(nPr)Cl2 → AlCl2⁺ + nPr + 2 e⁻ (X = Cl)", "ωB97M-V": 11.19, "PBE0-D3(BJ)": 11.16, "r²SCAN-D4": 11.03, "B2GP-PLYP-D3(BJ)": 11.12, "CCSD(T)": 11.22}], "agreement": {"margin": 0.05, "all methods": {"on_each_member's_sign": {"agree": 3, "disagree": 0}, "on_each_pair's_order": {"agree": 3, "disagree": 0}}, "PBE0-D3(BJ) against ωB97M-V": {"on_each_member's_sign": {"agree": 3, "disagree": 0}, "on_each_pair's_order": {"agree": 3, "disagree": 0}, "mean_difference": -0.0333, "mean_absolute_difference_as_percent_of_the_mean_size": 0.3, "mean_absolute_difference_in_changes_between_members_as_percent_of_their_mean_size": 3.9}, "r²SCAN-D4 against ωB97M-V": {"on_each_member's_sign": {"agree": 3, "disagree": 0}, "on_each_pair's_order": {"agree": 3, "disagree": 0}, "mean_difference": -0.12, "mean_absolute_difference_as_percent_of_the_mean_size": 1.2, "mean_absolute_difference_in_changes_between_members_as_percent_of_their_mean_size": 5.1}, "B2GP-PLYP-D3(BJ) against ωB97M-V": {"on_each_member's_sign": {"agree": 3, "disagree": 0}, "on_each_pair's_order": {"agree": 3, "disagree": 0}, "mean_difference": -0.06, "mean_absolute_difference_as_percent_of_the_mean_size": 0.6, "mean_absolute_difference_in_changes_between_members_as_percent_of_their_mean_size": 1.1}, "CCSD(T) against ωB97M-V": {"on_each_member's_sign": {"agree": 3, "disagree": 0}, "on_each_pair's_order": {"agree": 3, "disagree": 0}, "mean_difference": 0.07, "mean_absolute_difference_as_percent_of_the_mean_size": 0.7, "mean_absolute_difference_in_changes_between_members_as_percent_of_their_mean_size": 4.5}}}, {"quantity": "the threshold at 0 K of dissociative attachment, with the electron on what remains, in eV", "methods_and_checks": ["A threshold is the least energy that an electron has to bring for the parts at rest, with no barrier or resonance calculated, and a negative one means that the step gives out energy. Single points in PySCF, in a triple-zeta basis with diffuse functions (quadruple zeta for CCSD(T)), on ωB97X-D3(BJ) structures, with a shared spin–orbit shift and, unless the value is vertical, zero-point energy. A member may never have been made. Each ion has the lowest form that any start reached. Other isomers weren't searched for, and may lie lower. Thresholds of attachment aren't checked against measurements."], "members": [{"member": "e⁻ + AlH2(nPr) → AlH2⁻ + nPr (X = H)", "ωB97M-V": 2.24, "PBE0-D3(BJ)": 2.11, "r²SCAN-D4": 2.04, "B2GP-PLYP-D3(BJ)": 2.28, "CCSD(T)": 2.17}, {"member": "e⁻ + AlMe2(nPr) → AlMe2⁻ + nPr (X = Me)", "ωB97M-V": 2.49, "PBE0-D3(BJ)": 2.37, "r²SCAN-D4": 2.3, "B2GP-PLYP-D3(BJ)": 2.44, "CCSD(T)": 2.37}, {"member": "e⁻ + Al(nPr)Cl2 → AlCl2⁻ + nPr (X = Cl)", "ωB97M-V": 1.03, "PBE0-D3(BJ)": 0.99, "r²SCAN-D4": 0.98, "B2GP-PLYP-D3(BJ)": 1.06, "CCSD(T)": 1.05}], "agreement": {"margin": 0.05, "all methods": {"on_each_member's_sign": {"agree": 3, "disagree": 0}, "on_each_pair's_order": {"agree": 3, "disagree": 0}}, "PBE0-D3(BJ) against ωB97M-V": {"on_each_member's_sign": {"agree": 3, "disagree": 0}, "on_each_pair's_order": {"agree": 3, "disagree": 0}, "mean_difference": -0.0967, "mean_absolute_difference_as_percent_of_the_mean_size": 5.0, "mean_absolute_difference_in_changes_between_members_as_percent_of_their_mean_size": 6.2}, "r²SCAN-D4 against ωB97M-V": {"on_each_member's_sign": {"agree": 3, "disagree": 0}, "on_each_pair's_order": {"agree": 3, "disagree": 0}, "mean_difference": -0.147, "mean_absolute_difference_as_percent_of_the_mean_size": 7.6, "mean_absolute_difference_in_changes_between_members_as_percent_of_their_mean_size": 10.3}, "B2GP-PLYP-D3(BJ) against ωB97M-V": {"on_each_member's_sign": {"agree": 3, "disagree": 0}, "on_each_pair's_order": {"agree": 3, "disagree": 0}, "mean_difference": 0.00667, "mean_absolute_difference_as_percent_of_the_mean_size": 2.1, "mean_absolute_difference_in_changes_between_members_as_percent_of_their_mean_size": 6.2}, "CCSD(T) against ωB97M-V": {"on_each_member's_sign": {"agree": 3, "disagree": 0}, "on_each_pair's_order": {"agree": 3, "disagree": 0}, "mean_difference": -0.0567, "mean_absolute_difference_as_percent_of_the_mean_size": 3.6, "mean_absolute_difference_in_changes_between_members_as_percent_of_their_mean_size": 9.6}}}]}